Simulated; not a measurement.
{"molecule": "RhF2(OH)", "what": "How difluoro(hydroxo)rhodium ionises, takes up an electron and breaks into ions, in the gas", "formula": "HF2ORh", "ligands": {"OH": "hydroxo"}, "about": "Each species is calculated as one molecule in vacuum, in its lowest form found. Molecules are chosen to fill series, and some have never been made.", "series": ["The ions of MF2(OH), in the gas", "The ions of RhF2X, in the gas", "The ions of RhFₙ(OH), in the gas", "The ions of RhF₃₋ₙ(OH)ₙ, in the gas", "Ions by the loss of F from MF2(OH), in the gas", "Ions by the loss of F from RhF2X, in the gas", "Ions by the loss of OH from MF2(OH), in the gas", "Ions by the loss of X from RhF2X, in the gas", "Ions by the loss of OH from RhFₙ(OH), in the gas"], "method": {"program": "PySCF 2.15.1, with density fitting. Our own code converges most of its orbitals, by direct minimisation, moves the atoms, and does some of its sums in a faster order.", "structures": "Relaxed in ωB97X-D3(BJ) and def2-TZVP (def2-SVP on C and H past 12 atoms), with core potentials beyond Kr, and with diffuse s and p functions for an anion. Differences of its forces gave the harmonic vibrations. Hirshfeld's charges and spins rest on spherical, spin-restricted Hartree–Fock atoms in their ground configurations, with fractional fillings.", "search": "A neutral's shapes, conformers and spins were searched with the learned potential OrbMol-v2, and then with DFT. Each ion was relaxed in its likely spins, first in def2-SVP, from the neutral's structure, from forms that the potential proposed and, with up to 8 atoms, from stretched and bent ones. It's the lowest form that any start reached, even if its bonds changed. Other isomers weren't searched for, and may lie lower.", "energies": "Differences of single points on those structures, with all electrons and scalar relativity (X2C), in x2c-TZVPPall with diffuse s, p and d functions (on H, x2c-TZVPall with a diffuse s). Each electronic state is the lowest found in ωB97X-D3(BJ), and the other methods start from it. Open shells are unrestricted, and so is a singlet where that was found to lower it. The main method is ωB97M-V, whose VV10 term is added after convergence, and B2GP-PLYP is a double hybrid. Each species has the spin that is lowest in ωB97M-V, unless all three other functionals put another lower. PBE0, and r²SCAN more so, tend to spread a hole or an extra electron too widely, which makes such ions too stable. An anion counts only if it holds its electron, in ωB97M-V and at its own structure, since the energy of one that doesn't depends on the basis.", "CCSD(T)": "On BHandHLYP's determinant of the same state, in x2c-QZVPPall with diffuse s to f functions (on H, x2c-TZVPPall with diffuse s and p). The empty orbitals are cut to the natural ones with fillings over about 10⁻⁴, and MP2 adds the rest. The valence is correlated, with the outer core of groups 1 to 12 and the filled d shell of groups 13 and 14. It isn't extrapolated to a complete basis.", "shared_terms": "Every method's value includes the same spin–orbit shift, from two-component X2C with Boettger's screening, in a split-valence basis, with 30% exact and 70% non-collinear Slater exchange, whose spin part is scaled where a transition metal's spin would otherwise change. In tests that scaling itself lowered a state by up to 0.14 eV (2% of an ionisation energy), and which states had it isn't recorded. The shift can also miss much of a degenerate level's lowering, which matters most in small radicals of heavy metals. Adiabatic values and thresholds are for 0 K, with the same unscaled zero-point energies. Vertical ones have none. An affinity is positive where the anion lies below the neutral.", "neutrals_whose_search_was_refined_in_PBE0-D3(BJ)_in_dft": ["RhF2", "OH"]}, "checks_against_measurements": ["On 24 measured vertical ionisation energies of transition metals' compounds (d⁰ and d¹⁰ halides and oxides, metallocenes and two carbonyls), ωB97M-V is off by a mean of 0.22 eV (2.3%), which passes the limit of 5% that was set beforehand, as do its trends. It had no case like this one, so this counts as unchecked.", "On 23 measured adiabatic ionisation energies of transition metals' compounds (small oxides, carbonyls, Cp compounds and three monofluorides), ωB97M-V is off by a mean of 0.22 eV (2.9%), which passes the limit of 5% that was set beforehand, as do its trends. It had no case like this one, so this counts as unchecked.", "On 36 measured adiabatic electron affinities of transition metals' compounds (mostly oxides and carbonyls, with only two halides), ωB97M-V is off by a mean of 0.20 eV (9.8%), which passes the limit of 12% that was set beforehand, as do its trends. It had no case like this one, so this counts as unchecked.", "On 14 measured vertical detachment energies (two thirds of them of metal halides' closed-shell anions), ωB97M-V is off by a mean of 0.13 eV (2.7%), but that is too few to judge. It gave no value for 1 more. Its mean signed error is -2.0%, and its largest is 0.22 eV. Its differences between related molecules are 17% off, and 5 of the 5 that are clearly not zero have the right sign. The other methods' mean errors are PBE0-D3(BJ) 11.1% on 14, r²SCAN-D4 15.0% on 14, B2GP-PLYP-D3(BJ) 5.4% on 14, CCSD(T) 1.2% on 14.", "On 16 measured thresholds of dissociative ionisation (of halomethanes, three hydrides and three carbonyls), ωB97M-V is off by a mean of 0.25 eV (2.1%), which passes the limit of 3% that was set beforehand, as do its trends. It had no case like this one, so this counts as unchecked.", "Vertical affinities and the other thresholds have no check of their own."], "check_of_the_search": "120 of these molecules, of up to 25 atoms, were drawn at random and calculated again from other starts, with twice the search. Of 63 main-group ones, 59 kept their ionisation energies and adiabatic affinity within 0.05 eV (about 0.5% of an ionisation energy), and in 1 a value changed by over 0.2 eV or only one search found the ion. Of 57 with a transition metal, 54 kept their ionisation energies and adiabatic affinity within 0.05 eV (about 0.5% of an ionisation energy), and in none a value changed by over 0.2 eV or only one search found the ion.", "check_in_a_second_code": "Psi4 1.11 repeated ωB97M-V's single points for 56 small molecules drawn at random, from its own first guess and with no search for the electronic state. Of 99 adiabatic ionisation energies and affinities, 88 agree within 0.02 eV (about 0.2% of an ionisation energy, or 1% of an affinity), and 9 differ by over 0.1 eV. In 8 of those Psi4's total energies are the higher, as they would be if it stopped in a higher state. The median difference is 0.3 meV. ", "doubts": ["Some of these results are doubtful; see the notes after them."], "ionisation": {"vertical_ionisation_energy": {"eV": {"ωB97M-V": 11.01, "PBE0-D3(BJ)": 10.77, "r²SCAN-D4": 10.44, "B2GP-PLYP-D3(BJ)": 10.71, "CCSD(T)": 10.9}, "agreement": "They agree on its sign, and span 0.57 eV (5% of ωB97M-V's).", "of_which_eV": {"spin–orbit": 0.01}}, "adiabatic_ionisation_energy": {"eV": {"ωB97M-V": 10.67, "PBE0-D3(BJ)": 10.54, "r²SCAN-D4": 10.33, "B2GP-PLYP-D3(BJ)": 10.44, "CCSD(T)": 10.58}, "agreement": "They agree on its sign, and span 0.34 eV (3% of ωB97M-V's).", "of_which_eV": {"zero-point": 0.04, "spin–orbit": -0.02}}, "the_ion's_relaxation_from_the_neutral's_structure_in_ωB97M-V_eV": -0.35, "the_orbital_that_is_emptied_in_ωB97M-V": {"percent_on": {"Rh 4d": 72, "Rh 5s": 10, "O 2p": 9, "F 2p": 7}, "rms_radius_Å": 1.2, "without_that_electron_it_is_a": "quartet"}}, "attachment": {"vertical_electron_affinity": {"eV": {"ωB97M-V": 2.63, "PBE0-D3(BJ)": 2.44, "r²SCAN-D4": 2.16, "B2GP-PLYP-D3(BJ)": 2.48, "CCSD(T)": 2.58}, "agreement": "They agree on its sign, and span 0.47 eV (18% of ωB97M-V's).", "of_which_eV": {"spin–orbit": 0.02}}, "adiabatic_electron_affinity": {"eV": {"ωB97M-V": 3.24, "PBE0-D3(BJ)": 2.9, "r²SCAN-D4": 2.66, "B2GP-PLYP-D3(BJ)": 2.98, "CCSD(T)": 3.07}, "agreement": "They agree on its sign, and span 0.58 eV (18% of ωB97M-V's).", "of_which_eV": {"zero-point": 0.01, "spin–orbit": 0.03}}, "anion's_vertical_detachment_energy": {"eV": {"ωB97M-V": 3.65, "PBE0-D3(BJ)": 3.39, "r²SCAN-D4": 3.15, "B2GP-PLYP-D3(BJ)": 3.5, "CCSD(T)": 3.6}, "agreement": "They agree on its sign, and span 0.50 eV (14% of ωB97M-V's).", "of_which_eV": {"spin–orbit": 0.01}}, "the_ion's_relaxation_from_the_neutral's_structure_in_ωB97M-V_eV": -0.59, "the_extra_electron's_orbital_in_the_relaxed_anion_in_ωB97M-V": {"percent_on": {"Rh 4d": 76, "F 2p": 11, "Rh 5s": 8}, "rms_radius_Å": 1.2, "without_that_electron_it_is_a": "triplet"}}, "breaking": {"a_threshold_is": "The least energy that an electron has to bring, for two parts at rest in their lowest forms. An ion can appear later than that, since no barrier or rate of breaking is calculated, and attachment happens only at the molecule's resonances, which aren't calculated either. A negative threshold means that the step gives out energy. To break a bond into neutrals or an ion pair, an electron usually has to excite the molecule first, which can take several eV more than the energy given. Only the breaks that are listed were calculated, and another, such as one within a ligand or the loss of H2 or HX, may need less.", "breaks": [{"parts": [{"species": "RhF(OH)", "name": "fluoro(hydroxo)rhodium", "spins": {"RhF(OH)": "quartet", "RhF(OH)⁺": "triplet", "RhF(OH)⁻": "triplet"}, "in_ωB97M-V_eV": {"adiabatic ionisation energy": 9.92, "adiabatic electron affinity": 2.2}}, {"species": "F", "name": "fluorine atom", "spins": {"F": "doublet", "F⁺": "triplet", "F⁻": "singlet"}, "in_ωB97M-V_eV": {"adiabatic ionisation energy": 17.43, "adiabatic electron affinity": 3.34}}], "thresholds": [{"bond dissociation energy at 0 K": "RhF2(OH) → RhF(OH) + F", "eV": {"ωB97M-V": 2.84, "PBE0-D3(BJ)": 2.96, "r²SCAN-D4": 3.53, "B2GP-PLYP-D3(BJ)": 2.98, "CCSD(T)": 3.03}, "agreement": "They agree on its sign, and span 0.69 eV (24% of ωB97M-V's).", "of_which_eV": {"zero-point": -0.1, "spin–orbit": 0.02}}, {"dissociative ionisation": "e⁻ + RhF2(OH) → RhF(OH)⁺ + F + 2 e⁻", "eV": {"ωB97M-V": 12.75, "PBE0-D3(BJ)": 12.78, "r²SCAN-D4": 13.17, "B2GP-PLYP-D3(BJ)": 12.85, "CCSD(T)": 12.98}, "agreement": "They agree on its sign, and span 0.42 eV (3% of ωB97M-V's).", "of_which_eV": {"zero-point": -0.08, "spin–orbit": -0.02}, "dissociation_energy_of_RhF2(OH)⁺_into_these_in_ωB97M-V_eV": 2.09}, {"dissociative ionisation": "e⁻ + RhF2(OH) → RhF(OH) + F⁺ + 2 e⁻", "eV": {"ωB97M-V": 20.26, "PBE0-D3(BJ)": 20.39, "r²SCAN-D4": 21.06, "B2GP-PLYP-D3(BJ)": 20.34, "CCSD(T)": 20.35}, "agreement": "They agree on its sign, and span 0.80 eV (4% of ωB97M-V's).", "of_which_eV": {"zero-point": -0.1, "spin–orbit": 0.02}, "dissociation_energy_of_RhF2(OH)⁺_into_these_in_ωB97M-V_eV": 9.6}, {"dissociative attachment": "e⁻ + RhF2(OH) → RhF(OH)⁻ + F", "eV": {"ωB97M-V": 0.64, "PBE0-D3(BJ)": 0.85, "r²SCAN-D4": 1.3, "B2GP-PLYP-D3(BJ)": 0.66, "CCSD(T)": 0.65}, "agreement": "They agree on its sign, and span 0.66 eV (103% of ωB97M-V's).", "of_which_eV": {"zero-point": -0.12, "spin–orbit": 0.0}, "dissociation_energy_of_RhF2(OH)⁻_into_these_in_ωB97M-V_eV": 3.87}, {"dissociative attachment": "e⁻ + RhF2(OH) → RhF(OH) + F⁻", "eV": {"ωB97M-V": -0.5, "PBE0-D3(BJ)": -0.26, "r²SCAN-D4": 0.25, "B2GP-PLYP-D3(BJ)": -0.38, "CCSD(T)": -0.31}, "agreement": "They disagree on its sign, and span 0.75 eV (150% of ωB97M-V's).", "of_which_eV": {"zero-point": -0.1, "spin–orbit": 0.02}, "dissociation_energy_of_RhF2(OH)⁻_into_these_in_ωB97M-V_eV": 2.74}, {"ion pair": "e⁻ + RhF2(OH) → RhF(OH)⁺ + F⁻ + e⁻", "eV": {"ωB97M-V": 9.42, "PBE0-D3(BJ)": 9.56, "r²SCAN-D4": 9.89, "B2GP-PLYP-D3(BJ)": 9.49, "CCSD(T)": 9.63}, "agreement": "They agree on its sign, and span 0.47 eV (5% of ωB97M-V's).", "of_which_eV": {"zero-point": -0.08, "spin–orbit": -0.02}}]}, {"parts": [{"species": "RhF2", "name": "rhodium difluoride", "spins": {"RhF2": "quartet", "RhF2⁺": "triplet", "RhF2⁻": "triplet"}, "in_ωB97M-V_eV": {"adiabatic ionisation energy": 10.78, "adiabatic electron affinity": 2.51}}, {"species": "OH", "name": "hydroxyl radical", "spins": {"OH": "doublet", "OH⁺": "triplet", "OH⁻": "singlet"}, "in_ωB97M-V_eV": {"adiabatic ionisation energy": 12.98, "adiabatic electron affinity": 1.7}}], "thresholds": [{"bond dissociation energy at 0 K": "RhF2(OH) → RhF2 + OH", "eV": {"ωB97M-V": 1.82, "PBE0-D3(BJ)": 1.99, "r²SCAN-D4": 2.49, "B2GP-PLYP-D3(BJ)": 2.01, "CCSD(T)": 2.04}, "agreement": "They agree on its sign, and span 0.67 eV (37% of ωB97M-V's).", "of_which_eV": {"zero-point": -0.14, "spin–orbit": 0.03}}, {"dissociative ionisation": "e⁻ + RhF2(OH) → RhF2⁺ + OH + 2 e⁻", "eV": {"ωB97M-V": 12.6, "PBE0-D3(BJ)": 12.67, "r²SCAN-D4": 12.99, "B2GP-PLYP-D3(BJ)": 12.77, "CCSD(T)": 12.87}, "agreement": "They agree on its sign, and span 0.39 eV (3% of ωB97M-V's).", "of_which_eV": {"zero-point": -0.12, "spin–orbit": 0.01}, "dissociation_energy_of_RhF2(OH)⁺_into_these_in_ωB97M-V_eV": 1.93}, {"dissociative ionisation": "e⁻ + RhF2(OH) → RhF2 + OH⁺ + 2 e⁻", "eV": {"ωB97M-V": 14.79, "PBE0-D3(BJ)": 14.94, "r²SCAN-D4": 15.48, "B2GP-PLYP-D3(BJ)": 14.94, "CCSD(T)": 14.97}, "agreement": "They agree on its sign, and span 0.69 eV (5% of ωB97M-V's).", "of_which_eV": {"zero-point": -0.18, "spin–orbit": 0.03}, "dissociation_energy_of_RhF2(OH)⁺_into_these_in_ωB97M-V_eV": 4.13}, {"dissociative attachment": "e⁻ + RhF2(OH) → RhF2⁻ + OH", "eV": {"ωB97M-V": -0.69, "PBE0-D3(BJ)": -0.44, "r²SCAN-D4": -0.07, "B2GP-PLYP-D3(BJ)": -0.63, "CCSD(T)": -0.62}, "agreement": "They agree on its sign, and span 0.62 eV (90% of ωB97M-V's).", "of_which_eV": {"zero-point": -0.16, "spin–orbit": 0.0}, "dissociation_energy_of_RhF2(OH)⁻_into_these_in_ωB97M-V_eV": 2.55}, {"dissociative attachment": "e⁻ + RhF2(OH) → RhF2 + OH⁻", "eV": {"ωB97M-V": 0.11, "PBE0-D3(BJ)": 0.41, "r²SCAN-D4": 0.88, "B2GP-PLYP-D3(BJ)": 0.27, "CCSD(T)": 0.27}, "agreement": "They agree on its sign, and span 0.77 eV (700% of ωB97M-V's).", "of_which_eV": {"zero-point": -0.14, "spin–orbit": 0.03}, "dissociation_energy_of_RhF2(OH)⁻_into_these_in_ωB97M-V_eV": 3.35}, {"ion pair": "e⁻ + RhF2(OH) → RhF2⁺ + OH⁻ + e⁻", "eV": {"ωB97M-V": 10.9, "PBE0-D3(BJ)": 11.1, "r²SCAN-D4": 11.37, "B2GP-PLYP-D3(BJ)": 11.03, "CCSD(T)": 11.09}, "agreement": "They agree on its sign, and span 0.47 eV (4% of ωB97M-V's).", "of_which_eV": {"zero-point": -0.11, "spin–orbit": 0.01}}]}], "notes": ["In ωB97M-V the lowest dissociative ionisation here is e⁻ + RhF2(OH) → RhF2⁺ + OH + 2 e⁻, at 12.60 eV. It's the lowest in the other methods too.", "In ωB97M-V the lowest dissociative attachment here is e⁻ + RhF2(OH) → RhF2⁻ + OH, at -0.69 eV. It's the lowest in the other methods too."]}, "structures": [{"species": "RhF2(OH)", "spin": "triplet", "⟨S²⟩_in_ωB97M-V": 2.01, "spins_relaxed": ["singlet", "triplet", "quintet"], "electronic_energies_of_other_low_spins_over_this_one_eV": {"singlet": {"ωB97M-V": 0.18, "PBE0-D3(BJ)": 0.33, "r²SCAN-D4": 0.42, "B2GP-PLYP-D3(BJ)": 0.28}}, "starts_relaxed": {"by the learned potential": 78, "by DFT": 17}, "in_ωB97X-D3(BJ)": {"parts": [{"part": "Rh", "count": 1, "Hirshfeld_charge_e": 0.68, "Hirshfeld_spin": 1.48}, {"part": "F", "count": 2, "distances_Å": {"Rh–F": 1.836}, "Hirshfeld_charge_e": -0.28, "Hirshfeld_spin": 0.18}, {"part": "OH", "count": 1, "distances_Å": {"Rh–O": 1.843}, "Hirshfeld_charge_e": -0.11, "Hirshfeld_spin": 0.17}], "angles_degrees": {"F–Rh–F": [161], "F–Rh–O": [99, 100]}, "zero_point_energy_eV": 0.472, "harmonic_wavenumbers_cm⁻¹": "168 180 209 257 615 689 706 1003 3785", "atoms_Å": "Rh 0.000 0.000 0.000; F 0.386 -0.321 -1.766; F -0.090 0.838 1.631; O -0.760 -1.620 0.443; H -0.058 -2.213 0.750"}}, {"species": "RhF2(OH)⁺", "spin": "doublet", "⟨S²⟩_in_ωB97M-V": 0.75, "spins_relaxed": ["doublet", "quartet", "sextet"], "electronic_energies_of_other_low_spins_over_this_one_eV": {"quartet": {"ωB97M-V": 0.12, "PBE0-D3(BJ)": 0.05, "r²SCAN-D4": -0.02, "B2GP-PLYP-D3(BJ)": 0.66}}, "starts_relaxed": {"by the learned potential": 48, "by DFT": 16}, "in_ωB97X-D3(BJ)": {"parts": [{"part": "Rh", "count": 1, "Hirshfeld_charge_e": 1.11, "Hirshfeld_spin": 0.91}, {"part": "F", "count": 2, "distances_Å": {"Rh–F": 1.773}, "Hirshfeld_charge_e": -0.12, "Hirshfeld_spin": 0.03}, {"part": "OH", "count": 1, "distances_Å": {"Rh–O": 1.753}, "Hirshfeld_charge_e": 0.13, "Hirshfeld_spin": 0.03}], "angles_degrees": {"F–Rh–F": [123], "F–Rh–O": [118, 119]}, "zero_point_energy_eV": 0.508, "harmonic_wavenumbers_cm⁻¹": "166 182 189 692 742 775 835 1001 3615", "atoms_Å": "Rh 0.000 0.000 0.000; F 0.833 -0.002 -1.566; F 0.393 1.141 1.300; O -1.163 -1.272 0.322; H -0.820 -2.110 0.704"}}, {"species": "RhF2(OH)⁻", "spin": "doublet", "⟨S²⟩_in_ωB97M-V": 0.76, "spins_relaxed": ["doublet", "quartet"], "electronic_energies_of_other_low_spins_over_this_one_eV": {"quartet": {"ωB97M-V": 0.36, "PBE0-D3(BJ)": 0.29, "r²SCAN-D4": 0.31, "B2GP-PLYP-D3(BJ)": 0.31}}, "starts_relaxed": {"by the learned potential": 44, "by DFT": 16}, "in_ωB97X-D3(BJ)": {"parts": [{"part": "Rh", "count": 1, "Hirshfeld_charge_e": 0.27, "Hirshfeld_spin": 0.84}, {"part": "F", "count": 1, "distances_Å": {"Rh–F": 1.963}, "Hirshfeld_charge_e": -0.43, "Hirshfeld_spin": 0.0}, {"part": "F", "count": 1, "distances_Å": {"Rh–F": 1.965}, "Hirshfeld_charge_e": -0.47, "Hirshfeld_spin": 0.06}, {"part": "OH", "count": 1, "distances_Å": {"Rh–O": 1.908}, "Hirshfeld_charge_e": -0.38, "Hirshfeld_spin": 0.11}], "angles_degrees": {"F–Rh–F": [102], "F–Rh–O": [87, 171]}, "zero_point_energy_eV": 0.458, "harmonic_wavenumbers_cm⁻¹": "132 144 232 483 506 521 616 937 3811", "atoms_Å": "Rh 0.000 0.000 0.000; F 0.540 0.075 -1.886; F 0.248 1.865 0.567; O -0.325 -1.860 -0.273; H -0.097 -2.015 -1.198"}}], "notes_on_the_results": {"doubts": ["The methods disagree on the spin of RhF2(OH)⁺: the quartet is lower in r²SCAN-D4, by up to 0.02 eV. The relaxed RhF2(OH)⁺ is taken as the doublet in every method."]}, "run_times": ["search over shapes, conformers and spins, with the learned potential OrbMol-v2, 2 runs (4 to 5 atoms): 29 to 32 s each on 4 vCPUs (AMD EPYC).", "ωB97X-D3(BJ) relaxations of a neutral species, with its vibrations, and its single points in four functionals and with spin–orbit coupling, and its ions at that structure, its Hartree–Fock orbitals and its dipole in small fields, in PySCF, 5 runs (1 to 5 atoms): 14 to 1,693 s each on 4 vCPUs (AMD EPYC).", "CCSD(T) in a quadruple-zeta basis, in PySCF, 6 runs (5 atoms): 419 to 1,316 s each on 16 vCPUs (AMD EPYC).", "search over the ions' shapes, conformers and spins, with the learned potential OrbMol-v2, 3 runs (3 to 5 atoms): 28 to 40 s each on 4 vCPUs (AMD EPYC).", "ωB97X-D3(BJ) relaxations of a cation, with its vibrations, and its single points in four functionals and with spin–orbit coupling, in PySCF, 5 runs (1 to 5 atoms): 10 to 1,176 s each on 4 vCPUs (AMD EPYC).", "ωB97X-D3(BJ) relaxations of an anion, with its vibrations, and its single points in four functionals and with spin–orbit coupling, in PySCF, 5 runs (1 to 5 atoms): 13 to 1,182 s each on 4 vCPUs (AMD EPYC).", "CCSD(T) in a quadruple-zeta basis, in PySCF, 12 runs (3 to 4 atoms): 128 to 549 s each on 8 vCPUs (AMD EPYC, Intel Xeon).", "CCSD(T) in a quadruple-zeta basis, in PySCF, 6 runs (1 to 2 atoms): 7 to 8 s each on 4 vCPUs (AMD EPYC)."]}